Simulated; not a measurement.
{"formula": "Sr2MgH6", "space_group": "P-3m1", "property": "self-trapping of a carrier as a small polaron", "of": {"carrier": "electron"}, "method": {"name": "r²SCAN supercell at one k-point, searched from several distortions in PBEsol, with the carrier's self-interaction avoided by taking its energy from an orbital of the distorted, neutral cell and its forces from a run with a twentieth of it", "program": "VASP 6.6.1, with our DFT code for the permittivities", "known_error": "In 34 cases in oxides and halides, of which only three were free holes, it agreed with measurement on whether a carrier traps itself."}, "notes": ["A starting distortion around a single atom was calculated for Sr and Mg, and for no other element.", "The remaining notes are on the crystal's structure and ground state.", "The gap in r²SCAN is typically 20 to 30% too narrow, by our tests."], "values": {"trapping_energy_eV": 0.0}, "structure": {"cell": {"a": 5.471, "c": 4.187}, "sites": [["Sr", "2d", "1/3", "2/3", 0.2636], ["Mg", "1a", 0, 0, 0], ["H", "6i", 0.1767, 0.8233, 0.7652]], "relaxed_in": "r²SCAN", "starting_structure": "a calculated one from the Materials Project"}, "ground_state": {"method": "r²SCAN", "program": "our DFT code", "energy_above_hull_meV_per_atom": 5, "magnetic_order": "none"}, "notes_on_the_results": {"notes": ["The supercell has 54 atoms, and its images lie 9.5 Å apart. In that cell, at one mean-value k-point, away from Γ, VASP relaxed three starting distortions with PBEsol, in which none bound the electron, and then the likeliest of them with r²SCAN. In r²SCAN, at that k-point, the undistorted cell's lowest empty orbital is 86% on Sr, 7% on H and 7% on Mg, counting only what lies within spheres about the atoms, which would miss much of it if it is s-like.", "No self-trapped electron was found. From the likeliest starting structure it spread too far to count as localised in both functionals, even when the forces that it exerts on the atoms were artificially increased. So the trapping energy is given as 0. A large polaron, wider than the cell, isn't ruled out."]}, "run_times": {"this_property": ["Our DFT code, r²SCAN single point (9 atoms, 150 k-points): 7 s on 4 vCPUs (Intel Xeon).", "Our DFT code, r²SCAN DFPT Γ-point phonons, permittivity and Born charges with their ground state (9 atoms, 150 k-points, further k-points of its own for the field's response): 10 s on 16 vCPUs (AMD EPYC)."]}}